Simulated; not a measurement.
{"formula": "ScPd2Au", "space_group": "Pmmn", "property": "relaxed structure and formation energy", "method": {"name": "r²SCAN", "program": "dft", "known_error": "On alloys and other crystals with few anions or none in our tests, it missed measured formation enthalpies by 0.05 eV per atom and volumes by 1.5% on average. Its competing phases and elements may have used any of our builds. Put on one zero, their energies agreed within 0.13 meV per atom in nine of ten, but about one magnetic run in fifty ended in another state."}, "notes": ["A learned potential took the relaxation's first steps, and DFT finished it. No distortion of lower symmetry was looked for, except any that an order of spins or orbitals brings, so the crystal may be unstable against one.", "The values with spin–orbit coupling rest on a further run, with no atom moved. All the others leave it out.", "The hull is built from a list of measured and predicted phases of these elements, in the same method. Most of those were relaxed by a learned potential and then loosely by DFT, which in a few left the potential's cell as it was.", "In our tests the cohesive energies of 22 transition metals missed by 0.4 eV per atom on average, and a compound carries its elements' errors in proportion.", "The states at the Fermi level are averaged over about 0.1 eV.", "The formation energy is relative to hcp Sc (ferromagnetic in r²SCAN, unlike the real metal; the moments lower that metal by about 40 meV per Sc atom), fcc Pd (ferromagnetic in r²SCAN, unlike the real metal; the moments lower that metal by about 10 meV per Pd atom) and fcc Au."], "caution": "Some of these results are doubtful; see the notes after them.", "structure": {"origin_choice": 2, "cell": {"a": 4.628, "b": 5.758, "c": 4.95}, "sites": [["Sc", "2a", 0.25, 0.25, 0.1735], ["Pd", "4e", 0.25, 0.0012, 0.6737], ["Au", "2b", 0.25, 0.75, 0.1826]], "relaxed_in": "r²SCAN", "before_relaxation": {"source": "a calculated one, made by putting other elements into a structure from the Materials Project or the Crystallography Open Database and relaxing it with the learned potential PET-OMat", "space_group": "Pmmn", "origin_choice": 2, "cell": {"a": 4.67, "b": 5.806, "c": 4.98}, "sites": [["Sc", "2a", 0.25, 0.25, 0.1747], ["Pd", "4e", 0.25, 0.0013, 0.6738], ["Au", "2b", 0.25, 0.75, 0.1823]]}}, "values": {"formation_energy_eV_per_atom": -0.812, "energy_above_hull_meV_per_atom": 54, "cohesive_energy_eV_per_atom": 4.72, "band_gap_eV": 0.0, "states_at_fermi_level_per_eV_per_atom": 0.39, "unenhanced_sommerfeld_coefficient_mJ_per_K2_per_mol_of_atoms": 0.91, "density_g_per_cm3": 11.45, "volume_Å3_per_atom": 16.49, "magnetic_order": "none", "formation_energy_with_spin_orbit_eV_per_atom": -0.818, "band_gap_with_spin_orbit_eV": 0.0, "states_at_fermi_level_with_spin_orbit_per_eV_per_atom": 0.39, "dimensions_of_bonding": 3, "is_polar": false, "nearest_neighbours_Å": {"Pd–Au": 2.81, "Sc–Pd": 2.83}, "neighbours": {"Sc": "8 Pd (4 at 2.83 and 4 at 2.86 Å) and 4 Au (2 at 2.88 and 2 at 2.91 Å) [anticuboctahedron]", "Pd": "4 Au (2 at 2.81, 1 at 2.83 and 1 at 2.91 Å), 4 Sc (2 at 2.83 and 2 at 2.86 Å) and 4 Pd (1 at 2.86, 2 at 2.88 and 1 at 2.89 Å) [anticuboctahedron]", "Au": "8 Pd (4 at 2.81, 2 at 2.83 and 2 at 2.91 Å) and 4 Sc (2 at 2.88 and 2 at 2.91 Å) [anticuboctahedron]"}, "lowest_mixture_of_other_formulas": [{"formula": "Sc2Pd5Au", "space_group": "Pbam", "share_of_atoms": 0.8, "formation_energy_eV_per_atom": -0.895, "structure_is_from": "OQMD"}, {"formula": "ScAu4", "space_group": "I4/m", "share_of_atoms": 0.125, "formation_energy_eV_per_atom": -0.582, "structure_is_from": "the Materials Project"}, {"formula": "ScAu2", "space_group": "I4/mmm", "share_of_atoms": 0.075, "formation_energy_eV_per_atom": -0.874, "structure_is_from": "the Materials Project"}], "energy_above_that_mixture_meV_per_atom": 43}, "notes_on_the_results": {"notes": ["The crystal lies 54 meV per atom above another structure of this formula, one from OQMD in space group P4/mmm. That structure has a formation energy of −0.866 eV per atom and 16.2 Å³ per atom, and is listed with 4 atoms in its primitive cell. On its own mesh of k-points, that structure's gap is zero in r²SCAN.", "No lower state came from starting with parallel or opposed spins."]}, "run_times": {"relaxation_and_ground_state": ["r²SCAN single point, 13 runs: from 8 s (8 atoms, 72 k-points, spin-polarised) to 49 s (16 atoms, 128 k-points, spin-polarised, light settings) on 4 vCPUs, summing to 4.6 min.", "r²SCAN relaxation (8 atoms, 300 k-points, 7 steps): 16 s on 4 vCPUs (AMD EPYC 9R45).", "r²SCAN relaxation (8 atoms, 672 k-points, 4 steps): 14 s on 16 vCPUs (AMD EPYC).", "r²SCAN single point with band energies (8 atoms, 320 k-points, bands at 270 k-points): 26 s on 4 vCPUs (Intel Xeon 6975P-C).", "r²SCAN single point with density of states (8 atoms, 180 k-points, 1,440-point k-mesh for the density of states): 12 s on 4 vCPUs (Intel Xeon 6975P-C).", "r²SCAN+SOC single point with density of states (8 atoms, 180 k-points, 1,440-point k-mesh for the density of states): 43 s on 4 vCPUs (AMD EPYC 9R45).", "Together these used 28 vCPU-minutes."]}}